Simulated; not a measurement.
{"formula": "YCuMgSe3", "space_group": "P2_1/m", "property": "lattice thermal conductivity", "of": {"temperature_K": 600}, "method": {"name": "the phonons' Boltzmann equation with three-phonon, four-phonon and isotope scattering, and wave-like tunnelling between branches, on forces from r²SCAN", "program": "The DFT code, phono3py 4.13 and FourPhonon 1.3, with our own scripts for the force constants", "known_error": "In our tests near 300 K, some in PBEsol, crystals that were too anharmonic for this method or had imaginary modes came out at 0.3 to 4 times the measured value."}, "notes": ["The crystal is taken as perfectly ordered, and any mixing of its elements on one kind of site, as in a solid solution, would usually lower the conductivity, and greatly if their masses differ widely.", "An element's sites are numbered in the order in which the structure lists them.", "Wavevectors q are in the reciprocal axes of the conventional cell.", "The remaining notes are on the crystal's structure and ground state.", "r²SCAN puts Cu's and Ag's filled d levels too high, so such a compound's gap is typically 0.6 to 1.1 eV too narrow, and can close."], "caution": "Some of these results are doubtful; see the notes after them.", "values": {"conductivity_W_per_m_K": null}, "structure": {"cell": {"a": 7.86, "b": 3.864, "c": 8.672, "beta": 102.26}, "sites": [["Y", "2e", 0.185, 0.25, 0.2451], ["Cu", "2e", 0.0768, 0.25, 0.5764], ["Mg", "2e", 0.6618, 0.25, 0.1612], ["Se", "2e", 0.0919, 0.25, 0.8615], ["Se", "2e", 0.5824, 0.25, 0.8463], ["Se", "2e", 0.7506, 0.25, 0.4873]], "relaxed_in": "r²SCAN", "starting_structure": "a calculated one from the Alexandria database"}, "ground_state": {"method": "r²SCAN", "program": "dft", "energy_above_hull_meV_per_atom": 24, "magnetic_order": "none"}, "notes_on_the_results": {"notes": ["The conductivity isn't settled, since at 600 K the calculated widths of its phonons are on average 9.5% of their frequencies, and we trust this perturbation theory only up to 8%. The fitted force constants give no imaginary phonon.", "The solution itself came to 0.96 W/(m K), as a mean over directions. That and the figures below may be far off, and count as no values. In our tests, crystals that were too anharmonic mostly came out at 0.4 to 0.9 times their measured conductivities, but CuI at 4 times. The force constants were fitted to the forces in 118 randomly displaced supercells, with Born charges found by perturbation theory with r²SCAN.", "By direction, the solution came to 0.86 W/(m K) along a, 1.31 along b and 0.75 along c, and its principal values are 0.69, 0.89 and 1.31. The lowest lies 21° from the normal to a and b.", "The heat capacity is 1.91 MJ/(m³ K). In displacements as large as classical thermal motion's, the cubic forces are 30% of the harmonic ones. The strongest bonds set that figure, which says little of a loosely held atom. Over all the modes, most of which carry little heat, the phonons' widths are on average 9.5% of their frequencies. Four-phonon collisions make 16% of the scattering of those that carry the heat.", "Half of the heat is carried by phonons below 36 cm⁻¹, and nine tenths below 143, in a spectrum that reaches 278. Half is carried by free paths of over 8.4 nm, in modes that hold 0.60% of the heat capacity. Half is carried by phonons that are faster than 2.2 km/s, and half by those that live longer than 3.8 ps. These medians follow whichever modes still carry the heat, so more scattering can raise them.", "By frequency, in steps of 20 cm⁻¹ from zero, the shares of the heat are 16, 38, 16, 8, 5, 3, 4, 5 and 2%, with 4% above 180. By branch, counted from the lowest at each wavevector, the first 6 carry 24, 25, 21, 3, 3 and 2%, and the other 30 together 21%.", "These are the 8 modes with the largest shares of the heat on this mesh of 735 wavevectors, each with its number of equivalent wavevectors, its frequency, speed and lifetime, and their joint share: branch 2 at q = (0, 0, 1/7), ×2, 14 cm⁻¹, 2.5 km/s, 69 ps, 4.7%; branch 1 at q = (1/7, 0, 0), ×2, 15 cm⁻¹, 2.7 km/s, 44 ps, 4.2%; branch 3 at q = (0, 1/15, 0), ×2, 29 cm⁻¹, 4.9 km/s, 13 ps, 3.7%; branch 3 at q = (1/7, 0, −1/7), ×2, 34 cm⁻¹, 4.2 km/s, 14 ps, 3.1%; branch 3 at q = (1/7, 0, 0), ×2, 23 cm⁻¹, 3.3 km/s, 18 ps, 2.6%; branch 3 at q = (0, 1/15, 1/7), ×4, 36 cm⁻¹, 4.4 km/s, 6.0 ps, 2.4%; branch 2 at q = (1/7, 1/15, 0), ×4, 21 cm⁻¹, 2.3 km/s, 21 ps, 2.4%; branch 1 at q = (1/7, 1/15, 0), ×4, 20 cm⁻¹, 2.4 km/s, 17 ps, 2.0%. The modes nearest Γ also stand for the longer waves that the mesh misses, so their shares, and those of the lowest frequencies, depend on the mesh. The four-phonon rates are sampled at random, so the lifetime and share of a mode that is scattered mostly that way can be far off.", "It would be 14% higher without four-phonon scattering, the same with one isotope of each element, and the same by relaxation times. Tunnelling between modes gives 30% of it, or 0.29 W/(m K), which is left out of the shares of the heat above. Our own correction for the longest sound waves, which phono3py's mesh samples poorly, gives 11% of the conductivity. In grains of 100 nm, whose walls scatter every phonon, it is 0.83 W/(m K), or 86% as much. That includes 0.29 W/(m K) of tunnelling, which was calculated again with the walls' scattering added to the modes' widths. Of the heat in those grains, tunnelling aside, half is carried below 44 cm⁻¹ and nine tenths below 150, and the lowest three branches carry 64%. With tunnelling, the conductivity within such a grain is 0.71 W/(m K) along a, 1.19 along b and 0.61 along c. Tunnelling isn't calculated again for the mean values without four-phonon scattering and with one isotope of each element, but is held at 0.29 W/(m K).", "By the fitted force constants, the lowest optical mode at Γ is 55 cm⁻¹, moving the atoms mostly along a, with 48% of its kinetic energy on Se (27% on Se3 and 13% on Se1), 38% on Cu and 12% on Y; and the lowest mode of the waves that double the cell, at q = (1/2, 0, 1/2), is 27 cm⁻¹, with 57% of its kinetic energy on Se (37% on Se3 and 12% on Se2) and 35% on Cu. Under 40 cm⁻¹ the fit can be off by tens of cm⁻¹, and can hide a weak instability. A mode can be low because its atoms are heavy, so these shares needn't show which atom is held most loosely.", "At 600 K its phonons are strongly damped. Heat then also shifts their frequencies, which is left out, and can change the value by a third or more.", "A separate calculation of its harmonic spectrum, by frozen waves, found no imaginary mode at its own wavevectors."]}, "run_times": {"this_property": ["Drawing of randomly displaced supercells: 2 s on 4 vCPUs (AMD EPYC).", "r²SCAN single point, 98 runs: from 9 s (60 atoms, 4 k-points) to 42 s (60 atoms, 18 k-points) on 16 vCPUs (AMD EPYC), summing to 29 min.", "r²SCAN single point, 24 runs: from 21 s to 33 s (both of those: 36 atoms, 2×2×2 k-mesh) on 4 vCPUs (AMD EPYC), summing to 11 min.", "r²SCAN DFPT permittivity and Born charges with their ground state (12 atoms, 80 k-points, further k-points of its own for the field's response): 74 s on 16 vCPUs (AMD EPYC).", "phono3py and FourPhonon, phonon Boltzmann transport with three-phonon scattering and randomly sampled four-phonon processes, after a fit of force constants to given forces (12 atoms, 735 three-phonon q-points): 8.4 min on 16 vCPUs (AMD EPYC).", "Together these used 11 vCPU-hours."]}}